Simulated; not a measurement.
{"formula": "La2Ag3Sn2", "space_group": "C2/m", "property": "optical response and colour of a metal", "method": {"name": "r²SCAN", "program": "dft", "known_error": "In our tests on 21 metals, its reflectance near 633 nm missed the measured one by 4 percentage points in the median, but by 19 to 28 in copper, TiN and AuAl₂, and in an earlier test by 38 in VN."}, "notes": ["The spectrum is that of independent particles, without local fields or spin–orbit coupling. The free electrons' damping isn't calculated, but taken as 0.1 eV. The transitions between bands are smeared by 0.1 eV, and their lifetimes, which would smooth peaks and dips, are left out.", "A reflectance is a flat surface's at normal incidence, and the colour is that of its mirror reflection in daylight. They and ε are means over polarisations. The film is free-standing and has that mean ε, and the sunlight is AM1.5G. The sphere is far smaller than the wavelength, and a value for a range is a mean over photon energy.", "r²SCAN puts the filled d bands of Ag too high, so any transitions from them begin too low, in a true metal by some tenths of an eV. r²SCAN misplaces the f levels of La, so the transitions from or to them are unreliable.", "The lowest plasmon is taken as the first energy at which ε₁ rises through zero with an ε₂ under 2, or under 5 if that zero is sharp. The strongest peak of energy loss can lie far higher. Over 8 eV ε₁ often grazes zero, so the plasmon can be many eV wide, and another zero could have counted. Its energy hasn't been tested against measurement."], "values": {"unscreened_plasma_energy_of_free_electrons_eV": 3.31, "least_unscreened_plasma_energy_over_polarisations_eV": 2.56, "polarisation_of_plasmon_and_onset": "in the direction in which the crystal conducts best", "lowest_plasmon_eV": 11.85, "interband_onset_eV": null, "reflectance_percent": {"450 nm": 48, "550 nm": 51, "633 nm": 49, "650 nm": 48}, "permittivity_at_633_nm": {"ε1": 3.1, "ε2": 16}, "interband_ε2": {"0.5 eV": 35, "0.75 eV": 29, "1 eV": 28, "1.25 eV": 27, "1.5 eV": 21, "2 eV": 17, "3 eV": 11, "5 eV": 7.0}, "colour_CIELAB": {"L*": 76, "a*": -2, "b*": 2, "C*": 3}, "sunlight_absorbed_by_an_opaque_piece_percent": 47, "daylight_through_a_10_nm_film_percent": 27, "width_of_hyperbolic_range_eV": 0.0, "absorption_of_a_small_sphere_in_water_um2_per_um3": {"400 to 700 nm": 17, "700 to 1350 nm": 6.1}, "mean_interband_ε2_from_800_to_2500_nm": 27}, "structure": {"cell": {"a": 11.378, "b": 4.718, "c": 7.051, "beta": 110.22}, "sites": [["La", "4i", 0.3537, 0, 0.2516], ["Ag", "2a", 0, 0, 0], ["Ag", "4i", 0.0972, 0, 0.4233], ["Sn", "4i", 0.3535, 0, 0.7685]], "relaxed_in": "r²SCAN", "starting_structure": "a calculated one from the Alexandria database"}, "ground_state": {"method": "r²SCAN", "program": "dft", "energy_above_hull_meV_per_atom": 110, "magnetic_order": "none"}, "notes_on_the_results": {"notes": ["The free electrons' plasma energy is 3.31 eV (3.7 along b, 3.6 at 53° from c and 2.6 at 33° from a). The plasmon is given for light polarised in the direction in which the crystal conducts best. That polarisation's ε₁ first rises through zero at 1.55 eV, but with an ε₂ of 18 that is too damped to count as a plasmon. The lowest zero that is sharp, or has little loss, is the plasmon at 11.85 eV.", "For light polarised in the direction in which the crystal conducts best, the ε₂ of the transitions between bands is already over 1 at 0.3 eV, the lowest energy that is looked at, so no onset is given. A clear window, in which it stays under 1 just above the plasmon, is looked for only where the plasmon lies under 5 eV.", "At 633 nm, by axis, ε is −3.4 + 18i at 44° from c, 3.9 + 18i along b and 8.9 + 13i at 24° from a. Depending on the polarisation, the reflectance runs from 41 to 56%, a contrast of 15 points.", "The absorption of a small sphere of it in water has no strong, clear peak between 0.5 and 5 eV, but rises to 77 μm² per μm³ by 5 eV. The sphere's plasmon needs ε₁ near −3.5 and a small ε₂.", "From 0.51 eV to 3.99 eV, ε₁ is negative for one polarisation and positive for another, and that is the widest of several such stretches. But to count as hyperbolic it has to be larger in size than ε₂ in both, and no such range is 0.05 eV wide. Within that stretch it comes nearest at 1.72 eV, where ε is −8.2 + 21i at 45° from c and 6.0 + 12i at 24° from a."]}, "run_times": {"this_property": ["r²SCAN single point with independent-particle optics (7 atoms, 392 k-points, 196-point k-mesh for the optics, 129 bands, k·p interpolation between the k-points): 4.1 min on 4 vCPUs (Intel Xeon)."]}}